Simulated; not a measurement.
{"series": "Loss of F from MF5 as a radical, in the gas", "what_changes": "the central atom, M", "about": "These values are gathered from the members' own records, and the series may have further members that aren't given here. A pair of members is compared in the methods that have both. The methods disagree on it if two put it in opposite orders, each by more than any stated margin, and it's otherwise too close to tell if one is within that margin. Signs are counted likewise. A percentage is null where the mean size is within the margin. Agreement between methods doesn't show that they're right.", "quantities": [{"quantity": "the reaction's enthalpy at 298 K, in kJ/mol", "methods_and_checks": [{"for": ["NbF5", "TaF5", "MoF5", "WF5", "ReF5", "RuF5", "IrF5", "PtF5"], "about": "Single points, in Gaussian bases, on PBE0-D3(BJ) structures, with shared vibrational and spin–orbit terms. CCSD(T) is in a triple-zeta basis, with MP2's correction to quadruple zeta. A member may never have been made. The check that follows covers only the members that are marked as within it. On 30 measured transition metals' bond enthalpies (nearly all to F, Cl or methyl, and none of them to Zr or Hf), ωB97M-V is off by a mean of 18 kJ/mol (4.8%), and passes the marks that were set beforehand."}, {"for": ["PF5", "SF5", "IF5"], "about": "Single points, in Gaussian bases, on PBE0-D3(BJ) structures, with shared vibrational and spin–orbit terms. CCSD(T) is in a triple-zeta basis, with MP2's correction to quadruple zeta. A member may never have been made. The check that follows covers only the members that are marked as within it. On 36 measured main-group bond enthalpies (nearly all to H, halogens or alkyls, and none of them to Ga or In), ωB97M-V is off by a mean of 10 kJ/mol (3.1%), and passes the marks that were set beforehand."}], "members": [{"member": "NbF5", "ωB97M-V": 509.4, "PBE0-D3(BJ)": 503.9, "r²SCAN-D4": 535.6, "ωB97M(2)": 515.5, "CCSD(T)": 511.8}, {"member": "TaF5", "note": "It's within the check.", "ωB97M-V": 573.6, "PBE0-D3(BJ)": 565.1, "r²SCAN-D4": 585.2, "ωB97M(2)": 576.5, "CCSD(T)": 584.2}, {"member": "MoF5", "note": "It's within the check.", "ωB97M-V": 386.5, "PBE0-D3(BJ)": 383.2, "r²SCAN-D4": 424.3, "ωB97M(2)": 395.7, "CCSD(T)": 384.4}, {"member": "WF5", "note": "It's within the check.", "ωB97M-V": 443.8, "PBE0-D3(BJ)": 453.0, "r²SCAN-D4": 470.1, "ωB97M(2)": 439.6, "CCSD(T)": 437.4}, {"member": "ReF5", "note": "It's within the check.", "ωB97M-V": 382.4, "PBE0-D3(BJ)": 376.1, "r²SCAN-D4": 402.3, "ωB97M(2)": 386.9, "CCSD(T)": 379.4}, {"member": "RuF5", "ωB97M-V": 243.8, "PBE0-D3(BJ)": 248.7, "r²SCAN-D4": 296.4, "ωB97M(2)": 257.2, "CCSD(T)": 232.3}, {"member": "IrF5", "ωB97M-V": 170.6, "PBE0-D3(BJ)": 174.8, "r²SCAN-D4": 199.7, "ωB97M(2)": 180.8, "CCSD(T)": 163.5}, {"member": "PtF5", "note": "PtF4 has a degenerate ground state, whose spin–orbit lowering (about 20 kJ/mol to first order) is treated only roughly, and may be missed in part or wholly. Every method shares that error. The DFT code warned of PtF4 in CCSD(T) (reference not lowest), so that method's value is less sure.", "ωB97M-V": 125.5, "PBE0-D3(BJ)": 127.0, "r²SCAN-D4": 153.7, "ωB97M(2)": 134.3, "CCSD(T)": 126.9}, {"member": "PF5", "note": "It's within the check.", "ωB97M-V": 541.9, "PBE0-D3(BJ)": 521.6, "r²SCAN-D4": 526.9, "ωB97M(2)": 542.9, "CCSD(T)": 552.7}, {"member": "SF5", "ωB97M-V": 157.7, "PBE0-D3(BJ)": 175.3, "r²SCAN-D4": 197.1, "ωB97M(2)": 154.8, "CCSD(T)": 156.8}, {"member": "IF5", "ωB97M-V": 380.0, "PBE0-D3(BJ)": 365.0, "r²SCAN-D4": 378.2, "ωB97M(2)": 380.1, "CCSD(T)": 382.0}], "agreement": {"margin": 4.0, "all methods": {"on_each_member's_sign": {"agree": 11, "disagree": 0}, "on_each_pair's_order": {"agree": 51, "disagree": 1, "too_close_to_tell": 3}}, "PBE0-D3(BJ) against ωB97M-V": {"on_each_member's_sign": {"agree": 11, "disagree": 0}, "on_each_pair's_order": {"agree": 53, "disagree": 0, "too_close_to_tell": 2}, "mean_difference": -1.95, "mean_absolute_difference_as_percent_of_the_mean_size": 2.5, "mean_absolute_difference_in_changes_between_members_as_percent_of_their_mean_size": 6.8}, "r²SCAN-D4 against ωB97M-V": {"on_each_member's_sign": {"agree": 11, "disagree": 0}, "on_each_pair's_order": {"agree": 52, "disagree": 1, "too_close_to_tell": 2}, "mean_difference": 23.1, "mean_absolute_difference_as_percent_of_the_mean_size": 7.4, "mean_absolute_difference_in_changes_between_members_as_percent_of_their_mean_size": 11.6}, "ωB97M(2) against ωB97M-V": {"on_each_member's_sign": {"agree": 11, "disagree": 0}, "on_each_pair's_order": {"agree": 54, "disagree": 0, "too_close_to_tell": 1}, "mean_difference": 4.46, "mean_absolute_difference_as_percent_of_the_mean_size": 1.6, "mean_absolute_difference_in_changes_between_members_as_percent_of_their_mean_size": 3.6}, "CCSD(T) against ωB97M-V": {"on_each_member's_sign": {"agree": 11, "disagree": 0}, "on_each_pair's_order": {"agree": 53, "disagree": 0, "too_close_to_tell": 2}, "mean_difference": -0.345, "mean_absolute_difference_as_percent_of_the_mean_size": 1.5, "mean_absolute_difference_in_changes_between_members_as_percent_of_their_mean_size": 4.3}}}, {"quantity": "the length of the bond that breaks, in Å", "methods_and_checks": ["Relaxed in PBE0-D3(BJ), in the DFT code. On 33 measured gas-phase bond lengths, PBE0-D3(BJ) is off by a mean of 0.009 Å (0.5%), and passes the marks that were set beforehand."], "members": [{"member": "NbF5", "PBE0-D3(BJ)": 1.863}, {"member": "TaF5", "PBE0-D3(BJ)": 1.873}, {"member": "MoF5", "PBE0-D3(BJ)": 1.863}, {"member": "WF5", "PBE0-D3(BJ)": 1.882}, {"member": "ReF5", "PBE0-D3(BJ)": 1.892}, {"member": "RuF5", "PBE0-D3(BJ)": 1.827}, {"member": "IrF5", "PBE0-D3(BJ)": 1.877}, {"member": "PtF5", "PBE0-D3(BJ)": 1.855}, {"member": "PF5", "PBE0-D3(BJ)": 1.58}, {"member": "SF5", "PBE0-D3(BJ)": 1.605}, {"member": "IF5", "PBE0-D3(BJ)": 1.883}]}]}